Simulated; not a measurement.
{"formula": "SrCa4Ag5", "space_group": "P4/mmm", "property": "relaxed structure and formation energy", "method": {"name": "r²SCAN", "program": "dft", "known_error": "On alloys and other crystals with few anions or none in our tests, it missed measured formation enthalpies by 0.05 eV per atom and volumes by 1.5% on average. Its competing phases and elements may have used any of our builds. Put on one zero, their energies agreed within 0.13 meV per atom in nine of ten, but about one magnetic run in fifty ended in another state."}, "notes": ["A learned potential took the relaxation's first steps, and DFT finished it. No distortion of lower symmetry was looked for, except any that an order of spins or orbitals brings, so the crystal may be unstable against one.", "The hull is built from a list of measured and predicted phases of these elements, in the same method. Most of those were relaxed by a learned potential and then loosely by DFT, which in a few left the potential's cell as it was.", "In our tests the cohesive energies of 22 transition metals missed by 0.4 eV per atom on average, and a compound carries its elements' errors in proportion.", "The states at the Fermi level are averaged over about 0.1 eV.", "A label such as Ca1 counts that element's sites, in the structure's order.", "The formation energy is relative to fcc Sr (ferromagnetic in r²SCAN, unlike the real metal; the moments lower that metal by about 8 meV per Sr atom), fcc Ca and fcc Ag.", "Our list of phases has no other structure of this formula, so none was compared."], "structure": {"cell": {"a": 3.724, "c": 18.654}, "sites": [["Sr", "1a", 0, 0, 0], ["Ca", "2g", 0, 0, 0.2067], ["Ca", "2g", 0, 0, 0.4022], ["Ag", "1d", 0.5, 0.5, 0.5], ["Ag", "2h", 0.5, 0.5, 0.113], ["Ag", "2h", 0.5, 0.5, 0.3035]], "relaxed_in": "r²SCAN", "before_relaxation": {"source": "a calculated one from the Alexandria database", "space_group": "P4/mmm", "cell": {"a": 3.782, "c": 18.57}, "sites": [["Sr", "1a", 0, 0, 0], ["Ca", "2g", 0, 0, 0.2066], ["Ca", "2g", 0, 0, 0.4021], ["Ag", "1d", 0.5, 0.5, 0.5], ["Ag", "2h", 0.5, 0.5, 0.1131], ["Ag", "2h", 0.5, 0.5, 0.3034]]}}, "values": {"formation_energy_eV_per_atom": -0.265, "energy_above_hull_meV_per_atom": 39, "cohesive_energy_eV_per_atom": 2.71, "band_gap_eV": 0.0, "states_at_fermi_level_per_eV_per_atom": 0.73, "unenhanced_sommerfeld_coefficient_mJ_per_K2_per_mol_of_atoms": 1.72, "density_g_per_cm3": 5.05, "volume_Å3_per_atom": 25.86, "magnetic_order": "none", "dimensions_of_bonding": 3, "is_polar": false, "nearest_neighbours_Å": {"Ca–Ag": 3.16, "Sr–Ag": 3.37}, "neighbours": {"Sr": "8 Ag at 3.37 Å, 4 Sr at 3.72 Å and 2 Ca at 3.86 Å", "Ca1": "8 Ag (4 at 3.16 and 4 at 3.19 Å), 5 Ca (1 at 3.65 and 4 at 3.72 Å) and 1 Sr at 3.86 Å", "Ca2": "8 Ag (4 at 3.20 and 4 at 3.21 Å) and 6 Ca (2 at 3.65 and 4 at 3.72 Å)", "Ag1": "8 Ca at 3.20 Å and 6 Ag (2 at 3.67 and 4 at 3.72 Å)", "Ag2": "4 Ca at 3.16 Å, 4 Sr at 3.37 Å and 5 Ag (1 at 3.55 and 4 at 3.72 Å)", "Ag3": "8 Ca (4 at 3.19 and 4 at 3.21 Å) and 6 Ag (1 at 3.55, 1 at 3.67 and 4 at 3.72 Å)"}, "lowest_mixture_of_other_formulas": [{"formula": "CaAg", "space_group": "Pnma", "share_of_atoms": 0.8, "formation_energy_eV_per_atom": -0.308, "structure_is_by_analogy": true}, {"formula": "SrAg", "space_group": "Pnma", "share_of_atoms": 0.2, "formation_energy_eV_per_atom": -0.29, "structure_is_from": "the Materials Project"}], "energy_above_that_mixture_meV_per_atom": 39}, "notes_on_the_results": {"notes": ["The CaAg in the mixture lies 2 meV per atom below a measured form, which is in space group Cmcm (COD 1509163).", "The relaxed crystal is itself among the listed phases, one from Alexandria.", "No lower state came from starting with parallel or opposed spins."]}, "run_times": {"relaxation_and_ground_state": ["The learned potential PET-MAD, first guess at the structure, which DFT may not use (10 atoms): 11 s on 4 vCPUs (Intel Xeon).", "r²SCAN single point, 9 runs (10 atoms): from 15 s (128 k-points, light settings) to 31 s (507 k-points) on 4 vCPUs (Intel Xeon), summing to 3.6 min.", "r²SCAN single point, 2 runs (20 atoms, 64 k-points, spin-polarised, light settings): 9 to 31 s each on 16 vCPUs.", "r²SCAN relaxation, 2 runs (10 atoms): 8 s (144 k-points, 4 steps) and 11 s (507 k-points, 5 steps) on 16 vCPUs (AMD EPYC).", "r²SCAN single point with band energies (10 atoms, 256 k-points, bands at 100 k-points): 13 s on 16 vCPUs (AMD EPYC).", "Together these used 34 vCPU-minutes."]}}